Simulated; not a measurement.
{"formula": "MgCr2O6", "space_group": "Amm2", "property": "electric field gradients and quadrupole couplings", "method": {"name": "r²SCAN+U (U = 1 eV on Cr)", "program": "dft", "known_error": "In our tests on 74 crystals, none a known magnet or with a U, 83 quadrupole couplings lay typically 10% from the measured ones, but small ones can be far off, and in four salts with nearly degenerate d orbitals Fe's Mössbauer splittings were mostly 1.6 to 3 times too large."}, "notes": ["The gradients are for atoms at rest. Vzz is the tensor's principal value of largest size. A coupling is the size of eQVzz/h, for the isotope's tabulated quadrupole moment Q (Stone, IAEA, INDC(NDS)-0833, 2021). A site's number counts its element's sites in the structure's order.", "The gradients are those of the magnetic state, whose order, uneven filling of the orbitals or slight distortion can give a site a gradient or an asymmetry that the structure's symmetry forbids. Where it makes a site's atoms differ, the largest is given. An NQR line leaves out the hyperfine field of that order, which would split it.", "The remaining notes are on the crystal's structure and ground state.", "In our tests on oxides, the gap in r²SCAN with a U missed measured ones by 0.5 eV on average, and was about as often too wide as too narrow.", "r²SCAN+U can choose the wrong magnetic order, or give one to a crystal that really has none."], "caution": "Some of these results are doubtful; see the notes after them.", "values": {"sites": {"Mg": {"Vzz_1e21_V_per_m2": 1.42, "asymmetry": 0.91, "Vzz_axis": "along c (towards a neighbouring O)", "isotope": "25Mg", "quadrupole_coupling_size_MHz": 6.85, "highest_NQR_line_MHz": 1.84}, "Cr1": {"Vzz_1e21_V_per_m2": 8.96, "asymmetry": 0.05, "isotope": "53Cr", "quadrupole_coupling_size_MHz": 32.5, "highest_NQR_line_MHz": 16.3}, "Cr2": {"Vzz_1e21_V_per_m2": 9.74, "asymmetry": 0.14, "isotope": "53Cr", "quadrupole_coupling_size_MHz": 35.3, "highest_NQR_line_MHz": 17.7}, "O1": {"Vzz_1e21_V_per_m2": 2.91, "asymmetry": 0.29, "isotope": "17O", "quadrupole_coupling_size_MHz": 1.8, "highest_NQR_line_MHz": 0.532}, "O2": {"Vzz_1e21_V_per_m2": -0.33, "asymmetry": 0.35, "isotope": "17O", "quadrupole_coupling_size_MHz": 0.203, "highest_NQR_line_MHz": 0.06}, "O3": {"Vzz_1e21_V_per_m2": -5.04, "asymmetry": 0.65, "isotope": "17O", "quadrupole_coupling_size_MHz": 3.12, "highest_NQR_line_MHz": 0.874}}}, "structure": {"cell": {"a": 5.06, "b": 5.399, "c": 9.589}, "sites": [["Mg", "2a", 0, 0, 0], ["Cr", "2a", 0, 0, 0.3749], ["Cr", "2b", 0.5, 0, 0.5066], ["O", "2a", 0, 0, 0.2071], ["O", "2b", 0.5, 0, 0.668], ["O", "8f", 0.2429, 0.2186, 0.4438]], "relaxed_in": "r²SCAN+U (U = 1 eV on Cr)", "starting_structure": "a calculated one from the Alexandria database"}, "ground_state": {"method": "r²SCAN+U", "program": "dft", "energy_above_hull_meV_per_atom": 84, "magnetic_order": "ferromagnetic", "kind_of_order_is_decided_in_this_method": false}, "notes_on_the_results": {"notes": ["Where the asymmetry is near 1, Vzz's sign and axis say little.", "The remaining notes are on the crystal's structure and ground state.", "The magnetic order is undecided, since the lowest states are too close to rank with confidence.", "The gap depends on the order: in r²SCAN+U and on the same k-points, another state, with opposed spins and no net moment, has a gap that is 0.15 eV wider.", "The electrons with a U may settle in several states, and this is the lowest that a search found in this cell."]}, "run_times": {"this_property": ["r²SCAN+U single point with electric field gradients (9 atoms, 336 k-points, spin-polarised): 54 s on 4 vCPUs (AMD EPYC)."]}}